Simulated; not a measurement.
{"formula": "LaBi3Te6", "space_group": "P2_1/m", "property": "point defect", "of": {"defect": "Bi on La's site"}, "method": {"name": "HSE06 supercell at one k-point, with the atoms held where r²SCAN+rVV10 left them after a search in PBEsol, and corrected for its size", "program": "VASP 6.6.1, with our DFT code for the band gap and the permittivities, and pydefect 0.10.1 for the correction"}, "notes": ["Charges from +2 to 0 were calculated, in a supercell of 60 atoms whose images lie 13.1 Å apart. There, at one mean-value k-point, away from Γ, VASP relaxed eleven defect structures with PBEsol, and then, with r²SCAN+rVV10, the best at each charge that the defect held. A relaxation stops, often at its first step in the second functional, once it is predicted to gain under 4 meV more in the first or 8 meV in the second, and that gain is counted. One that runs out of steps may have up to 50 meV left. The size correction (after Kumagai and Oba) uses a static permittivity of 25 to 43 by axis.", "Only the nearest neighbours are listed, so longer bonds may be left out.", "The remaining notes are on the crystal's structure and ground state.", "The ground state's band edges weren't searched for again with spin–orbit coupling, so its gap with that may be too wide. The ground state's two gaps alone don't show whether spin–orbit coupling has inverted the bands.", "Without spin–orbit coupling, the gap in r²SCAN+rVV10 of a compound of Pb, Bi or Po can be far wider than the real one, as it is in PbTe and Bi₂Te₃.", "With spin–orbit coupling a gap in r²SCAN+rVV10 is usually too narrow, unless the bands are inverted, so it needn't be nearer the real one than the gap without."], "caution": "Some of these results are doubtful; see the notes after them.", "values": {"host_band_gap_eV": 1.13, "stable_charges": [0], "further_charges_may_be_stable": true, "transition_levels": []}, "structure": {"cell": {"a": 13.141, "b": 4.403, "c": 13.132, "beta": 110.34}, "sites": [["La", "2e", 0.1959, 0.25, 0.0437], ["Bi", "2e", 0.3423, 0.25, 0.4501], ["Bi", "2e", 0.6028, 0.25, 0.1483], ["Bi", "2e", 0.9598, 0.25, 0.6953], ["Te", "2e", 0.1217, 0.25, 0.4759], ["Te", "2e", 0.2342, 0.25, 0.8005], ["Te", "2e", 0.5626, 0.25, 0.3862], ["Te", "2e", 0.6011, 0.25, 0.9201], ["Te", "2e", 0.7577, 0.25, 0.7478], ["Te", "2e", 0.9721, 0.25, 0.1081]], "relaxed_in": "r²SCAN+rVV10", "starting_structure": "a calculated one from the Alexandria database"}, "ground_state": {"method": "r²SCAN+rVV10", "program": "our DFT code", "energy_above_hull_meV_per_atom": 27, "magnetic_order": "none"}, "notes_on_the_results": {"notes": ["VASP then ran HSE06 on two of the defect's structures and on the perfect cell, with the atoms held. Those are the states that were stable in r²SCAN or might become so, and the hybrid hasn't tested any other charge. The valence-band top is the perfect cell's highest level, moved by r²SCAN's step from its k-point to the true top, and the gap of 1.1 eV is HSE06's by our DFT code. These values leave out spin–orbit coupling, which narrows the ground state's gap by 0.79 eV.", "The defect is neutral at every Fermi level, with no level found in the gap. No positive state was found to be stable in the gap (though the crossing (+2/0) lies only 0.15 eV inside the valence band). No negative state was found to be stable in the gap.", "Counting from the valence-band top, the study from r²SCAN+rVV10's energies, in the same gap, has no level in the gap.", "At a charge of 0, it has 7 Te at 3.00 to 3.64 Å, where La had 8 Te at 3.26 to 3.40 Å (of which 1 Te is now 3.69 Å away), and lies 0.4 Å off the site.", "No run was made at a negative charge, since the search stops where PBEsol shows no level of the defect's own for more electrons, so such a state isn't ruled out."], "on_the_method": {"known_error": "This sort of defect wasn't checked systematically, but donors' levels deeper than 0.1 eV were 0.3 eV from measured ones on average, and anion vacancies' 0.5 eV."}}, "run_times": {"this_property": ["Our DFT code, r²SCAN single point (20 atoms, 18 k-points): 17 s on 4 vCPUs (AMD EPYC).", "Our DFT code, r²SCAN single point (20 atoms, 56 k-points): 16 s on 16 vCPUs (AMD EPYC).", "Our DFT code, r²SCAN single point with band energies, 4 runs (20 atoms): from 13 s (36 k-points, bands at 4 k-points) to 28 s (18 k-points, bands at 45 k-points) on 16 vCPUs (AMD EPYC), summing to 90 s.", "Our DFT code, HSE06 single point with band energies (20 atoms, 18 k-points, bands at 3 k-points): 6.2 min on 32 vCPUs (AMD EPYC).", "Our DFT code, r²SCAN DFPT Γ-point phonons, permittivity and Born charges with their ground state (20 atoms, 36 k-points, 256-point k-mesh for the field's response in a reduced basis): 54 min on 16 vCPUs (AMD EPYC).", "Our DFT code, r²SCAN DFPT permittivity and Born charges with their ground state (20 atoms, 140 k-points, further k-points of its own for the field's response): 6.6 min on 16 vCPUs (AMD EPYC).", "pydefect, finite-size charge corrections, 8 runs: 2 to 3 s each on 4 vCPUs (Intel Xeon), summing to 17 s.", "Its runs, timed or not, include those on the perfect crystal, and the semilocal search for the defect's structures."]}}